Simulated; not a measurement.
{"formula": "Cs5FeO4", "space_group": "P2_1/c", "property": "electric field gradients and quadrupole couplings", "method": {"name": "r²SCAN+U+rVV10 (U = 2.5 eV on Fe)", "program": "dft", "known_error": "In our tests on 74 crystals, none a known magnet or with a U, 83 quadrupole couplings lay typically 10% from the measured ones, but small ones can be far off, and in four salts with nearly degenerate d orbitals Fe's Mössbauer splittings were mostly 1.6 to 3 times too large."}, "notes": ["The gradients are for atoms at rest. Vzz is the tensor's principal value of largest size. A coupling is the size of eQVzz/h, for the isotope's tabulated quadrupole moment Q (Stone, IAEA, INDC(NDS)-0833, 2021). A site's number counts its element's sites in the structure's order.", "The gradients are those of the magnetic state, whose order, uneven filling of the orbitals or slight distortion can give a site a gradient or an asymmetry that the structure's symmetry forbids. Where it makes a site's atoms differ, the largest is given. An NQR line leaves out the hyperfine field of that order, which would split it.", "The remaining notes are on the crystal's structure and ground state.", "In our tests on oxides, the gap in r²SCAN with a U missed measured ones by 0.5 eV on average, and was about as often too wide as too narrow.", "r²SCAN+U+rVV10 can choose the wrong magnetic order, or give one to a crystal that really has none."], "caution": "Some of these results are doubtful; see the notes after them.", "values": {"sites": {"Cs1": {"Vzz_1e21_V_per_m2": -23.0, "asymmetry": 0.27, "isotope": "133Cs", "quadrupole_coupling_size_MHz": 1.9, "highest_NQR_line_MHz": 0.405}, "Cs2": {"Vzz_1e21_V_per_m2": -15.2, "asymmetry": 0.6, "isotope": "133Cs", "quadrupole_coupling_size_MHz": 1.26, "highest_NQR_line_MHz": 0.26}, "Cs3": {"Vzz_1e21_V_per_m2": 14.5, "asymmetry": 0.65, "isotope": "133Cs", "quadrupole_coupling_size_MHz": 1.2, "highest_NQR_line_MHz": 0.246}, "Cs4": {"Vzz_1e21_V_per_m2": 9.58, "asymmetry": 0.97, "isotope": "133Cs", "quadrupole_coupling_size_MHz": 0.795, "highest_NQR_line_MHz": 0.153}, "Cs5": {"Vzz_1e21_V_per_m2": -18.1, "asymmetry": 0.25, "isotope": "133Cs", "quadrupole_coupling_size_MHz": 1.5, "highest_NQR_line_MHz": 0.32}, "Fe": {"Vzz_1e21_V_per_m2": -1.65, "asymmetry": 0.58}, "O1": {"Vzz_1e21_V_per_m2": 2.35, "asymmetry": 0.88, "Vzz_axis": "towards a neighbouring Fe", "isotope": "17O", "quadrupole_coupling_size_MHz": 1.45, "highest_NQR_line_MHz": 0.392}, "O2": {"Vzz_1e21_V_per_m2": 2.93, "asymmetry": 0.55, "Vzz_axis": "towards a neighbouring Fe", "isotope": "17O", "quadrupole_coupling_size_MHz": 1.81, "highest_NQR_line_MHz": 0.516}, "O3": {"Vzz_1e21_V_per_m2": 2.11, "asymmetry": 0.71, "Vzz_axis": "at 14° to its shortest bond (to Fe)", "isotope": "17O", "quadrupole_coupling_size_MHz": 1.31, "highest_NQR_line_MHz": 0.362}, "O4": {"Vzz_1e21_V_per_m2": 1.99, "asymmetry": 0.55, "Vzz_axis": "towards a neighbouring Fe", "isotope": "17O", "quadrupole_coupling_size_MHz": 1.23, "highest_NQR_line_MHz": 0.352}}}, "structure": {"cell": {"a": 8.736, "b": 10.64, "c": 11.118, "beta": 97.4}, "sites": [["Cs", "4e", 0.036, 0.1689, 0.0334], ["Cs", "4e", 0.1124, 0.0065, 0.3605], ["Cs", "4e", 0.2732, 0.6475, 0.2379], ["Cs", "4e", 0.3926, 0.5348, 0.6376], ["Cs", "4e", 0.4432, 0.1906, 0.5241], ["Fe", "4e", 0.2199, 0.1701, 0.7694], ["O", "4e", 0.0202, 0.2326, 0.7854], ["O", "4e", 0.2048, 0.0766, 0.6206], ["O", "4e", 0.2888, 0.0637, 0.9054], ["O", "4e", 0.363, 0.1969, 0.258]], "relaxed_in": "r²SCAN+U+rVV10 (U = 2.5 eV on Fe)", "starting_structure": "a calculated one from the Materials Project"}, "ground_state": {"method": "r²SCAN+U+rVV10", "program": "dft", "energy_above_hull_meV_per_atom": 0, "magnetic_order": "antiferromagnetic"}, "notes_on_the_results": {"notes": ["By Löwdin's projections, O1's p orbital along the axis of Vzz holds 1.64 electrons, and the two across it 1.68 each on average; O2's p orbital along the axis of Vzz holds 1.64 electrons, and the two across it 1.67 each on average; O3's p orbital along the axis of Vzz holds 1.64 electrons, and the two across it 1.67 each on average. These counts move charge from anions to cations, so they compare only between sites with like neighbours, and to about 0.03 electron. In our tests an imbalance of under 0.2 electron followed the gradient poorly.", "Where the asymmetry is near 1, Vzz's sign and axis say little."]}, "run_times": {"this_property": ["r²SCAN+U+rVV10 single point with electric field gradients (80 atoms, 24 k-points, spin-polarised): 2.5 min on 32 vCPUs (AMD EPYC).", "r²SCAN+U+rVV10 single point (80 atoms, 24 k-points, spin-polarised): 3.0 min on 32 vCPUs (AMD EPYC).", "Together these used 2.9 vCPU-hours."]}}